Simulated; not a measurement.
{"formula": "SrY2F8", "space_group": "C2/m", "property": "Seebeck coefficient against doping and temperature", "of": {"carriers": "electrons"}, "method": {"name": "Boltzmann equation at a constant relaxation time, on HSE06's bands with spin–orbit coupling, as our own script fitted them to its levels and r²SCAN's", "program": "The DFT code and BoltzTraP2 26.3.1", "known_error": "In our only tests with gaps over 1 eV in r²SCAN, on three oxides and TiCoSb, whose gaps reach 2.2 eV, it fell short of all 14 measured coefficients, typically by a third."}, "notes": ["BoltzTraP2 interpolated the bands from 151 k-points that symmetry leaves distinct, and misses further points near the edges by about 1 meV.", "Each mass is that of one parabolic band with as many electrons and the same conductivity or Seebeck coefficient.", "The values without an axis are for grains of all orientations side by side. In so low a symmetry the axes are the conductivity's principal ones, which are found anew at each doping and temperature.", "While one sign of carrier conducts, the coefficient depends on how the relaxation time changes with energy, and not on its length. The second set of values has scattering in proportion to the density of states, which in doped crystals missed measurements by more, nearly always falling short, and sometimes had the wrong sign.", "The highest power factor is sought among the dopings of 10¹⁷ to 10²¹ per cm³ that give the coefficient the carriers' own sign, and leave the Fermi level within 0.5 eV of the gap.", "Doping only moves the Fermi level in the static crystal's bands, which is crude at 10²¹ per cm³. Phonon drag and polarons are left out, and whether the crystal can be so doped or so heated isn't calculated.", "The remaining notes are on the crystal's structure and ground state.", "The gap of a halide in r²SCAN is typically 25 to 35% too narrow, by our tests."], "values": {"net_doping_per_cm3": [1e+18, 1e+19, 1e+20, 1e+21], "seebeck_coefficient_microvolt_per_K": {"300 K": [-475, -280, -112, -29], "600 K": [-569, -372, -186, -59], "900 K": [-628, -430, -239, -90]}, "seebeck_coefficient_with_scattering_by_density_of_states_microvolt_per_K": {"300 K": [-420, -228, -70, 6], "600 K": [-509, -312, -128, 3], "900 K": [-561, -363, -172, -13]}, "seebeck_coefficient_by_axis_microvolt_per_K": {"best conducting": {"300 K": [-476, -282, -113, -33], "600 K": [-572, -375, -190, -72], "900 K": [-637, -439, -249, -113]}, "second": {"300 K": [-476, -281, -113, -30], "600 K": [-571, -374, -188, -56], "900 K": [-628, -431, -239, -80]}, "third": {"300 K": [-473, -278, -109, -21], "600 K": [-563, -366, -179, -41], "900 K": [-615, -418, -225, -64]}}, "conductivity_over_relaxation_time_1e18_per_ohm_m_s": {"300 K": [0.03, 0.3, 2.8, 18], "600 K": [0.027, 0.27, 2.5, 17], "900 K": [0.023, 0.23, 2.2, 15]}, "conductivity_over_relaxation_time_by_axis_1e18_per_ohm_m_s": {"best conducting": {"300 K": [0.034, 0.34, 3.2, 22], "600 K": [0.031, 0.3, 2.9, 21], "900 K": [0.027, 0.27, 2.5, 19]}, "second": {"300 K": [0.031, 0.3, 2.9, 19], "600 K": [0.027, 0.27, 2.6, 17], "900 K": [0.023, 0.23, 2.2, 15]}, "third": {"300 K": [0.027, 0.26, 2.4, 13], "600 K": [0.023, 0.23, 2.1, 12], "900 K": [0.019, 0.19, 1.7, 10]}}, "fermi_level_above_the_conduction_band_bottom_eV": {"300 K": [-0.08, -0.02, 0.08, 0.32], "600 K": [-0.21, -0.09, 0.05, 0.3], "900 K": [-0.38, -0.2, -0.01, 0.27]}, "conductivity_mass_in_electron_masses": {"300 K": [0.92, 0.93, 1.0, 1.6], "600 K": [1.0, 1.0, 1.1, 1.7], "900 K": [1.2, 1.2, 1.3, 1.9]}, "seebeck_mass_in_electron_masses": {"300 K": [0.87, 0.87, 0.89, 0.97], "600 K": [0.9, 0.9, 0.91, 1.0], "900 K": [0.95, 0.95, 0.96, 1.1]}, "highest_power_factor_over_relaxation_time_1e10_W_per_m_K2_s": {"300 K": 3.6, "600 K": 9.2, "900 K": 15}, "doping_at_that_power_factor_per_cm3": {"300 K": 7e+19, "600 K": 2e+20, "900 K": 3e+20}, "seebeck_coefficient_at_that_power_factor_microvolt_per_K": {"300 K": -138, "600 K": -146, "900 K": -155}, "gap_of_these_bands_eV": 9.41}, "structure": {"cell": {"a": 6.891, "b": 10.237, "c": 4.203, "beta": 101.83}, "sites": [["Sr", "2a", 0, 0, 0], ["Y", "4h", 0, 0.3219, 0.5], ["F", "4g", 0, 0.2472, 0], ["F", "4i", 0.3794, 0, 0.2063], ["F", "8j", 0.1887, 0.1354, 0.5723]], "relaxed_in": "r²SCAN", "starting_structure": "a calculated one, made by putting other elements into a structure from the Materials Project or the Crystallography Open Database and relaxing it with the learned potential PET-OMat"}, "ground_state": {"method": "r²SCAN", "program": "dft", "energy_above_hull_meV_per_atom": 22, "magnetic_order": "none"}, "notes_on_the_results": {"notes": ["The bands are r²SCAN's, corrected by a fit to HSE06's own levels at 59 k-points. Near the edges the fit misses a point that is left out of it by about 2 meV, on average.", "The bands have a gap of 9.41 eV, against a gap of 7.90 eV in r²SCAN with spin–orbit coupling.", "Within 0.3 eV of their bottom, the conduction bands have minima at Γ (one valley)."]}, "run_times": {"this_property": ["r²SCAN+SOC single point with band energies, 4 runs (11 atoms, 80 k-points): from 8 s (bands at 20 k-points) to 18 s (bands at 82 k-points) on 16 vCPUs, summing to 52 s.", "Gaussian-process model of a hybrid's correction to the bands, 3 runs: 1 to 2 s each on 4 vCPUs (AMD EPYC), summing to 5 s.", "HSE06+SOC single point with band energies, 2 runs (11 atoms, 24 k-points, light settings): 43 s (bands at 20 k-points) and 58 s (bands at 28 k-points) on 16 vCPUs (AMD EPYC).", "BoltzTraP2, band interpolation and Boltzmann transport (11 atoms, 14 bands, 151 irreducible k-points): 7 s on 4 vCPUs (AMD EPYC).", "BoltzTraP2, band interpolation and search for valleys (11 atoms, 14 bands, 151 irreducible k-points): 2 s on 4 vCPUs (AMD EPYC).", "Together these used 42 vCPU-minutes."]}}